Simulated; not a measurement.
{"formula": "NbFe2", "space_group": "P6_3/mmc", "property": "relaxed structure and ground state", "method": {"name": "vdW-DF2", "program": "VASP 6.6.1", "in_general": "The crystal is relaxed with density functional theory in VASP, a plane-wave PAW code, using vdW-DF2, a nonlocal van der Waals functional, with spin. DFT starts from a learned potential's guess (PET-MAD or PET-OMat) where that lies near the starting structure, and from the starting structure too where the guess goes far. A few collinear magnetic orders are tried wherever a moment survives, and the relaxation keeps the starting symmetry unless such an order lowers it. All this is at 0 K, for perfectly ordered crystals, without zero-point energy, spin–orbit coupling or a Hubbard U. VASP gives the energies, forces and stresses, and our own optimiser moves the atoms and the cell, with the stress corrected for the finite cutoff.", "caveats": ["This functional's exchange is a GGA's, which makes a magnetic insulator's gap far too narrow, or closes it. In our test rev-vdW-DF2 gave NiCl₂ 1.0 eV, where HSE06 gave 4.2."]}, "notes": ["This functional's exchange is a GGA's, which makes a magnetic insulator's gap far too narrow, or closes it. In our test rev-vdW-DF2 gave NiCl₂ 1.0 eV, where HSE06 gave 4.2."], "caution": "Some of these results are doubtful; see the notes after them.", "values": {"volume_Å3_per_atom": 13.9, "density_g_per_cm3": 8.15, "formation_energy_eV_per_atom": -0.125, "band_gap_eV": 0.0, "magnetic_order": "ferrimagnetic", "net_spin_moment_μB_per_formula_unit": 1.01, "largest_atomic_spin_moment_μB": 1.71}, "structure": {"cell": {"a": 4.884, "c": 8.076}, "sites": [["Nb", "4f", "1/3", "2/3", 0.0627], ["Fe", "2a", 0, 0, 0], ["Fe", "6h", 0.8306, 0.6612, 0.25]], "relaxed_in": "vdW-DF2", "starting_structure": "a calculated one from the Materials Project", "before_relaxation": {"space_group": "P6_3/mmc", "cell": {"a": 4.777, "c": 8.078}, "sites": [["Nb", "4f", "1/3", "2/3", 0.0669], ["Fe", "2a", 0, 0, 0], ["Fe", "6h", 0.8297, 0.6594, 0.25]]}}, "notes_on_the_results": {"notes": ["Relaxed NbFe₂: space group P6_3/mmc, 12 atoms in the primitive cell, 13.90 Å³ per atom, 8.15 g/cm³", "Neighbours: Nb has 12 Fe (3 at 2.86, 6 at 2.87 and 3 at 2.88 Å) and 4 Nb (3 at 3.00 and 1 at 3.03 Å). Fe1 has 6 Fe at 2.48 Å and 6 Nb at 2.86 Å [icosahedron]. Fe2 has 6 Fe (2 at 2.40 and 4 at 2.48 Å) and 6 Nb (4 at 2.87 and 2 at 2.88 Å) [icosahedron].", "Formation energy: −0.125 eV per atom, from bcc Nb (space group Im-3m) and ferromagnetic bcc Fe (space group Im-3m).", "Magnetism: undecided, since the lowest states are too close to rank with confidence. One has opposed spins and no net moment, and the results here are for another, which is ferrimagnetic, with a net moment of 1.01 μB per formula unit (μ₀M = 0.282 T). Spins are parallel out to 2.40 Å, and opposed in half of the Fe1–Fe2 pairs at 2.48 Å and in none of the Fe2–Fe2 pairs at 2.48 Å. The moments within atomic spheres, whose radii are about 0.4 of each atom's shortest bond and so grow with it, are Nb 0.06 and −0.13; Fe1 1.60; Fe2 1.71 and −1.31 μB.", "This is the lowest state found from 29 collinear starts (three more did not converge). On the structure relaxed from parallel spins, rougher runs with fewer k-points give the states these energies in meV per Fe, by the share of pairs that are opposed: this order (half of Fe1–Fe2 at 2.46 Å, none of Fe1–Fe1 at 3.99 Å and half of Fe2–Fe2 at 4.24 Å), −9.3; half of Fe1–Fe2 at 2.46 Å, all of Fe1–Fe1 at 3.99 Å and half of Fe2–Fe2 at 4.24 Å, −5.5; 1/3 of Fe1–Fe2 at 2.46 Å, none of Fe1–Fe1 at 3.99 Å and 2/3 of Fe2–Fe2 at 4.24 Å, −2.5; parallel, 0. With each relaxed and with the full k-points, this state lies 14.1 meV per Fe below parallel spins. The list leaves out further states, from +2.0 up.", "This order shifts atoms by up to 0.03 Å, which is averaged out in the structure above.", "Band gap (vdW-DF2): none, so it is a metal. The density of states at the Fermi level, averaged over about 0.1 eV, is 1.27 per eV per atom. Its spin polarisation is 4%, in favour of the majority spin."]}, "run_times": {"this_calculation": ["VASP, vdW-DF2 single point, 33 runs (12 atoms): from 4.3 min (196 k-points, light settings) to 63 min (320 k-points, spin-polarised) on 16 vCPUs, summing to 8.6 h.", "VASP, vdW-DF2 single point, 6 runs (24 atoms, spin-polarised): from 18 min to 84 min (both of those: 96 k-points, light settings) on 32 vCPUs, summing to 3.9 h.", "The learned potential PET-OMat, finite-difference Hessian to precondition DFT's relaxation, 9 runs: from 8 s to 14 s (both of those: 12 atoms) on 4 vCPUs, summing to 1.7 min.", "VASP, vdW-DF2 relaxation, 8 runs (12 atoms, spin-polarised): from 29 min (144 k-points, 5 steps) to 2.4 h (320 k-points, 4 steps) on 16 vCPUs (AMD EPYC), summing to 7.4 h.", "VASP, vdW-DF2 relaxation (24 atoms, 60 k-points, spin-polarised, 5 steps): 2.0 h on 32 vCPUs (AMD EPYC).", "VASP, vdW-DF2 single point, with its SCF unconverged, 2 runs (24 atoms, 96 k-points, spin-polarised, light settings): 1.8 to 2.9 h each on 32 vCPUs.", "VASP, vdW-DF2 single point, with its SCF unconverged, 5 runs (12 atoms, spin-polarised): from 90 min to 2.8 h (both of those: 196 k-points, light settings) on 16 vCPUs, summing to 9.7 h.", "VASP, check of an input that wasn't run, unfinished: 2 s on 32 vCPUs (AMD EPYC).", "VASP, check of an input that wasn't run, unfinished, 4 runs: 2 s each on 16 vCPUs, summing to 8 s.", "VASP, vdW-DF2 relaxation, with its SCF unconverged (12 atoms, 320 k-points, spin-polarised): 1.8 h on 16 vCPUs (AMD EPYC).", "VASP, vdW-DF2 single point with band energies (12 atoms, 320 k-points, bands at 88 k-points, spin-polarised): 21 min on 16 vCPUs (AMD EPYC).", "Together these used 785 vCPU-hours."]}}